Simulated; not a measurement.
{"formula": "K2Li2SrF7", "space_group": "C2/m", "property": "electric field gradients and quadrupole couplings", "method": {"name": "r²SCAN", "program": "dft", "known_error": "In our tests on 74 crystals, none a known magnet or with a U, 83 quadrupole couplings lay typically 10% from the measured ones, but small ones can be far off, and in four salts with nearly degenerate d orbitals Fe's Mössbauer splittings were mostly 1.6 to 3 times too large."}, "notes": ["The gradients are for atoms at rest. Vzz is the tensor's principal value of largest size. A coupling is the size of eQVzz/h, for the isotope's tabulated quadrupole moment Q (Stone, IAEA, INDC(NDS)-0833, 2021). A site's number counts its element's sites in the structure's order.", "The gradients are those of the magnetic state, whose order, uneven filling of the orbitals or slight distortion can give a site a gradient or an asymmetry that the structure's symmetry forbids. Where it makes a site's atoms differ, the largest is given. An NQR line leaves out the hyperfine field of that order, which would split it.", "The remaining notes are on the crystal's structure and ground state.", "Where the moments lie on non-metals, the gap in r²SCAN can be far narrower than a hybrid functional's.", "r²SCAN can choose the wrong magnetic order, or give one to a crystal that really has none."], "caution": "The crystal's structure or ground state is in some doubt; see the notes after the results.", "values": {"sites": {"K": {"Vzz_1e21_V_per_m2": -0.4, "asymmetry": 0.57, "isotope": "39K", "quadrupole_coupling_size_MHz": 0.585, "highest_NQR_line_MHz": 0.308}, "Li": {"Vzz_1e21_V_per_m2": 0.073, "asymmetry": 0.34, "Vzz_axis": "towards a neighbouring F", "isotope": "7Li", "quadrupole_coupling_size_MHz": 0.071, "highest_NQR_line_MHz": 0.036}, "Sr": {"Vzz_1e21_V_per_m2": -4.52, "asymmetry": 0.54, "isotope": "87Sr", "quadrupole_coupling_size_MHz": 33.4, "highest_NQR_line_MHz": 5.42}, "F1": {"Vzz_1e21_V_per_m2": 19.6, "asymmetry": 0.01}, "F2": {"Vzz_1e21_V_per_m2": 0.41, "asymmetry": 0.78}, "F3": {"Vzz_1e21_V_per_m2": 3.53, "asymmetry": 0.11}, "F4": {"Vzz_1e21_V_per_m2": 10.6, "asymmetry": 0.04}}}, "structure": {"cell": {"a": 20.834, "b": 3.985, "c": 3.818, "beta": 97.49}, "sites": [["K", "4i", 0.1822, 0, 0.1928], ["Li", "4i", 0.3998, 0, 0.3833], ["Sr", "2a", 0, 0, 0], ["F", "2d", 0, 0.5, 0.5], ["F", "4i", 0.0851, 0, 0.6039], ["F", "4i", 0.3095, 0, 0.2893], ["F", "4i", 0.4209, 0, 0.8885]], "relaxed_in": "r²SCAN", "starting_structure": "a calculated one from the Alexandria database"}, "ground_state": {"method": "r²SCAN", "program": "dft", "energy_above_hull_meV_per_atom": 39, "magnetic_order": "ferromagnetic", "kind_of_order_is_decided_in_this_method": false}, "notes_on_the_results": {"notes": ["The remaining notes are on the crystal's structure and ground state.", "The crystal's relaxation began in space group I4/mmm with 12 atoms in the primitive cell, and didn't keep that symmetry.", "The magnetic order is undecided, since the lowest states are too close to rank with confidence.", "The gap depends on the order: in r²SCAN and on the same k-points, another state, with opposed spins and no net moment, has a gap that is 0.07 eV wider."]}, "run_times": {"this_property": ["r²SCAN single point with electric field gradients (48 atoms, 400 k-points, spin-polarised): 6.2 min on 16 vCPUs (Intel Xeon)."]}}